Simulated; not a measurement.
{"formula": "(H3O)Na3(UO2)2(SeO3)4·H2O", "space_group": "P-1", "property": "electric field gradients and quadrupole couplings", "method": {"name": "r²SCAN+rVV10", "program": "dft", "known_error": "In our tests on 74 crystals, 83 quadrupole couplings of various elements lay typically 10% from the measured ones, and within 25% four times in five, though small ones can be far off."}, "notes": ["The gradients are for atoms at rest. Vzz is the tensor's principal value of largest size. A coupling is the size of eQVzz/h, for the isotope's tabulated quadrupole moment Q (Stone, IAEA, INDC(NDS)-0833, 2021). A site's number counts its element's sites in the structure's order. The gradients are calculated with harder PAW data than usual, which can change the gradients at elements other than U by about a tenth.", "Spin–orbit coupling is left out, which can move the gradients at and beside U. In our tests it moved some heavy elements' by next to nothing, and Bi's in Bi₂Se₃ by over half.", "Our tests had no ²H. Where water or a CH₃, NH₃ or NH₄ group turns, a measured coupling is an average, and can be far smaller.", "The remaining notes are on the crystal's structure and ground state.", "Where empty 5f levels set the gap, that in r²SCAN+rVV10 can be far narrower than a hybrid functional's, and we haven't tested it against measurement.", "With spin–orbit coupling a gap in r²SCAN+rVV10 is usually too narrow, so it needn't be nearer the real one than the gap without."], "caution": "Some of these results are doubtful; see the notes after them.", "structure": {"cell": {"a": 9.598, "b": 9.7, "c": 11.309, "alpha": 84.13, "beta": 65.2, "gamma": 63.03}, "sites": [["Na", "2i", 0.0992, 0.1235, 0.4779], ["Na", "2i", 0.2437, 0.427, 0.4796], ["Na", "2i", 0.3368, 0.7192, 0.4969], ["U", "2i", 0.165, 0.3443, 0.194], ["U", "2i", 0.3633, 0.8063, 0.8052], ["H", "2i", -0.0054, 0.325, 0.0264], ["H", "2i", 0.0446, 0.6997, 0.0969], ["H", "2i", 0.0855, 0.2771, 0.6715], ["H", "2i", 0.1521, 0.1844, 0.8988], ["H", "2i", 0.2759, 0.157, 0.6318], ["Se", "2i", 0.0547, 0.0043, 0.2355], ["Se", "2i", 0.2887, 0.6098, 0.2168], ["Se", "2i", 0.2967, 0.4575, 0.7678], ["Se", "2i", 0.4857, 0.941, 0.2005], ["O", "2i", 0.0221, 0.2472, 0.9587], ["O", "2i", 0.0418, 0.377, 0.3715], ["O", "2i", 0.0624, 0.9246, 0.6074], ["O", "2i", 0.072, 0.5446, 0.8472], ["O", "2i", 0.1119, 0.6218, 0.1977], ["O", "2i", 0.0946, 0.9363, 0.8273], ["O", "2i", 0.1462, 0.1274, 0.1714], ["O", "2i", 0.1959, 0.2238, 0.5949], ["O", "2i", 0.2058, 0.6714, 0.3736], ["O", "2i", 0.2875, 0.3222, 0.02], ["O", "2i", 0.3013, 0.8305, 0.9776], ["O", "2i", 0.3267, 0.587, 0.8332], ["O", "2i", 0.3259, 0.0812, 0.7942], ["O", "2i", 0.3424, 0.4929, 0.6126], ["O", "2i", 0.3629, 0.4108, 0.2277], ["O", "2i", 0.377, 0.8995, 0.344], ["O", "2i", 0.3942, 0.1435, 0.23], ["O", "2i", 0.4424, 0.7752, 0.629]], "relaxed_in": "r²SCAN+rVV10", "starting_structure": "a calculated one from the Materials Project"}, "values": {"sites": {"Na1": {"Vzz_1e21_V_per_m2": 0.93, "asymmetry": 0.93, "isotope": "23Na", "quadrupole_coupling_size_MHz": 2.34, "highest_NQR_line_MHz": 1.33}, "Na2": {"Vzz_1e21_V_per_m2": -0.71, "asymmetry": 0.54, "isotope": "23Na", "quadrupole_coupling_size_MHz": 1.8, "highest_NQR_line_MHz": 0.941}, "Na3": {"Vzz_1e21_V_per_m2": -0.55, "asymmetry": 0.38, "isotope": "23Na", "quadrupole_coupling_size_MHz": 1.39, "highest_NQR_line_MHz": 0.71}, "U1": {"Vzz_1e21_V_per_m2": 92.2, "asymmetry": 0.19, "Vzz_axis": "towards a neighbouring O"}, "U2": {"Vzz_1e21_V_per_m2": 88.8, "asymmetry": 0.19, "Vzz_axis": "towards a neighbouring O"}, "H1": {"Vzz_1e21_V_per_m2": 2.71, "asymmetry": 0.18, "isotope": "2H", "quadrupole_coupling_size_MHz": 0.188, "highest_NQR_line_MHz": 0.149}, "H2": {"Vzz_1e21_V_per_m2": 1.95, "asymmetry": 0.19, "isotope": "2H", "quadrupole_coupling_size_MHz": 0.135, "highest_NQR_line_MHz": 0.107}, "H3": {"Vzz_1e21_V_per_m2": 3.21, "asymmetry": 0.13, "isotope": "2H", "quadrupole_coupling_size_MHz": 0.222, "highest_NQR_line_MHz": 0.174}, "H4": {"Vzz_1e21_V_per_m2": 1.63, "asymmetry": 0.24, "isotope": "2H", "quadrupole_coupling_size_MHz": 0.113, "highest_NQR_line_MHz": 0.091}, "H5": {"Vzz_1e21_V_per_m2": 3.79, "asymmetry": 0.1, "isotope": "2H", "quadrupole_coupling_size_MHz": 0.262, "highest_NQR_line_MHz": 0.203}, "Se1": {"Vzz_1e21_V_per_m2": -36.3, "asymmetry": 0.18}, "Se2": {"Vzz_1e21_V_per_m2": -37.2, "asymmetry": 0.31}, "Se3": {"Vzz_1e21_V_per_m2": -36.4, "asymmetry": 0.22}, "Se4": {"Vzz_1e21_V_per_m2": -37.0, "asymmetry": 0.34}, "O1": {"Vzz_1e21_V_per_m2": -14.0, "asymmetry": 0.16, "isotope": "17O", "quadrupole_coupling_size_MHz": 8.64, "highest_NQR_line_MHz": 2.58}, "O2": {"Vzz_1e21_V_per_m2": 0.7, "asymmetry": 0.54, "isotope": "17O", "quadrupole_coupling_size_MHz": 0.436, "highest_NQR_line_MHz": 0.124}, "O3": {"Vzz_1e21_V_per_m2": 13.2, "asymmetry": 0.16, "isotope": "17O", "quadrupole_coupling_size_MHz": 8.18, "highest_NQR_line_MHz": 2.44}, "O4": {"Vzz_1e21_V_per_m2": 12.5, "asymmetry": 0.24, "isotope": "17O", "quadrupole_coupling_size_MHz": 7.71, "highest_NQR_line_MHz": 2.29}, "O5": {"Vzz_1e21_V_per_m2": 12.7, "asymmetry": 0.17, "isotope": "17O", "quadrupole_coupling_size_MHz": 7.87, "highest_NQR_line_MHz": 2.35}, "O6": {"Vzz_1e21_V_per_m2": 13.2, "asymmetry": 0.24, "isotope": "17O", "quadrupole_coupling_size_MHz": 8.15, "highest_NQR_line_MHz": 2.42}, "O7": {"Vzz_1e21_V_per_m2": 13.3, "asymmetry": 0.17, "isotope": "17O", "quadrupole_coupling_size_MHz": 8.26, "highest_NQR_line_MHz": 2.46}, "O8": {"Vzz_1e21_V_per_m2": -13.2, "asymmetry": 0.86, "isotope": "17O", "quadrupole_coupling_size_MHz": 8.17, "highest_NQR_line_MHz": 2.21}, "O9": {"Vzz_1e21_V_per_m2": 13.2, "asymmetry": 0.35, "isotope": "17O", "quadrupole_coupling_size_MHz": 8.17, "highest_NQR_line_MHz": 2.39}, "O10": {"Vzz_1e21_V_per_m2": 1.35, "asymmetry": 0.06, "isotope": "17O", "quadrupole_coupling_size_MHz": 0.835, "highest_NQR_line_MHz": 0.25}, "O11": {"Vzz_1e21_V_per_m2": 1.27, "asymmetry": 0.36, "isotope": "17O", "quadrupole_coupling_size_MHz": 0.788, "highest_NQR_line_MHz": 0.231}, "O12": {"Vzz_1e21_V_per_m2": 13.4, "asymmetry": 0.14, "isotope": "17O", "quadrupole_coupling_size_MHz": 8.29, "highest_NQR_line_MHz": 2.48}, "O13": {"Vzz_1e21_V_per_m2": 12.3, "asymmetry": 0.19, "isotope": "17O", "quadrupole_coupling_size_MHz": 7.63, "highest_NQR_line_MHz": 2.27}, "O14": {"Vzz_1e21_V_per_m2": 13.0, "asymmetry": 0.23, "isotope": "17O", "quadrupole_coupling_size_MHz": 8.08, "highest_NQR_line_MHz": 2.4}, "O15": {"Vzz_1e21_V_per_m2": 12.6, "asymmetry": 0.22, "isotope": "17O", "quadrupole_coupling_size_MHz": 7.79, "highest_NQR_line_MHz": 2.32}, "O16": {"Vzz_1e21_V_per_m2": 12.9, "asymmetry": 0.33, "isotope": "17O", "quadrupole_coupling_size_MHz": 7.98, "highest_NQR_line_MHz": 2.34}, "O17": {"Vzz_1e21_V_per_m2": 12.1, "asymmetry": 0.28, "isotope": "17O", "quadrupole_coupling_size_MHz": 7.47, "highest_NQR_line_MHz": 2.21}, "O18": {"Vzz_1e21_V_per_m2": 0.7, "asymmetry": 0.17, "isotope": "17O", "quadrupole_coupling_size_MHz": 0.436, "highest_NQR_line_MHz": 0.13}}}, "ground_state": {"method": "r²SCAN+rVV10", "program": "dft", "energy_above_hull_meV_per_atom": 0, "magnetic_order": "none"}, "notes_on_the_results": {"notes": ["Where the asymmetry is near 1, Vzz's sign and axis say little.", "The remaining notes are on the crystal's structure and ground state.", "The ground state's band edges weren't searched for again with spin–orbit coupling, so its gap with that may be too wide."]}, "run_times": {"this_property": ["r²SCAN+rVV10 single point with electric field gradients (64 atoms, 48 k-points, 800 eV cutoff): 7.6 min on 16 vCPUs (AMD EPYC)."]}}